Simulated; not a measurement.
{"material": "amorphous SiO₂/largely crystalline HfO₂ with an oxide layer of 75% Hg and 25% Ta", "family": "dipole layers between amorphous silica and largely crystalline hafnia", "design": {"dopant": "Hg", "codopant": "Ta", "share": 25}, "added_cations_1e14_per_cm2": {"Hg": 5.44, "Ta": 1.81}, "method": "Learned potentials made this structure. NEP89 quenched the two films, and PET-MAD relaxed them, and then, with every mass set to 25 u, melted the middle of the stack at 5000 K, held it at 3200 K for 4.5 ps, cooled it to 1400 K in 9 ps and then to 100 K, and relaxed it. r²SCAN at 500 eV (PAW, Γ point, dipole correction) then relaxed it for up to 12 steps, towards 0.12 eV/Å. Atoms tagged 0 stayed where the potentials put them, and those tagged 2 moved as one body. The undoped stacks' and crystalline oxides' values were calculated beforehand in the DFT code, with the same PAW files. A threshold shift is the vacuum step of a blank, which is the same stack with a layer of HfO₂, less this stack's.", "check_against_measurements": {"summary": "This method missed its check against measured shifts twice. At first, against the stack with no layer, only three of La, Al, Y, Mg and Sc had the right sign, where four were asked. The blank was brought in after that, and Ti, Ta, Sr and three lanthanides were tried, the last with Y standing in for them in the melt. Differences between layers were then 0.32 V off (root mean square), where 0.25 was allowed and predicting no change gives 0.44. Against the blank, ten of the 11 shifts were too negative, and two of the three measured as positive weren't reproduced. The most negative shift was about twice the largest reported for it, and for the four new elements with negative measured shifts, differences were no better than predicting none. So the check supports a large change's direction, and not its size. Most measured doses are unknown, and two values are inferred from abstracts. The other elements, and the gap, thickness and energy, are unchecked.", "properties": {"threshold shift": {"bar": "missed, with differences between layers 0.32 V off, where 0.25 was allowed and predicting no change gives 0.44, and two of three measured positive shifts not reproduced", "least_change_taken_as_resolved": "0.75 V"}}}, "limits": "There is no silicon channel, gate metal or fixed charge, and the layer was put at the interface by hand. The potentials have no explicit long-range electrostatics. PET-MAD's energies favour large dipoles more than r²SCAN's do, so it probably exaggerates differences between layers. The slab's free faces can set its gap. The melt's height is fixed by an assumed volume for each oxide, which the added thickness mostly repeats.", "zero_of_the_shifts": "The blank only adds HfO₂ to HfO₂, which should shift nothing, yet its vacuum step lies 0.26 ± 0.05 V from that of the stack with no layer, for an unknown cause. So the zero of these shifts is unsure by about that much, and those from the blank were mostly more negative than the measured ones.", "failed": "Only 89 of the 128 cells gave a value, which is too few for a fair mean. Left out: 32 because the gap was under 0.2 eV; 7 because an atom of the melt reached an outer face.", "run_times": ["melt and quench of 2 cells with the learned potential PET-MAD, 64 runs (163 atoms): 2,090 to 4,747 s each on 4 vCPUs (AMD EPYC, Intel Xeon).", "r²SCAN relaxation, 121 runs (163 atoms): 178 to 1,068 s each on 16 vCPUs (AMD EPYC, Intel Xeon).", "HSE06 single point, 3 runs (163 atoms): 569 to 988 s each on 16 vCPUs (AMD EPYC, Intel Xeon)."]}